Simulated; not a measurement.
{"series": "dissociative adsorption, as the strain changes (reaction: Si₂H₆(g) → Si₂H₅* + H*; crystal: Si₀.₂₅Ge₀.₇₅; face: (001)-2×1; cover of the other sites: none; at the two atoms of one dimer (bare Si and bare Si))", "what_changes": "the strain", "about": "These values are gathered from the members' own records, and the series may have further members that aren't given here. A pair of members is compared in the methods that have both. The methods disagree on it if two put it in opposite orders, each by more than any stated margin, and it's otherwise too close to tell if one is within that margin. Signs are counted likewise. A percentage is null where the mean size is within the margin. Agreement between methods doesn't show that they're right.", "quantities": [{"quantity": "the barrier from the lowest earlier minimum on the surface to the saddle, in eV", "methods_and_checks": ["Plane-wave PAW DFT on slabs in the DFT code, with no zero-point terms. A learned potential proposed the structures, r²SCAN+rVV10 converged them, and any other method is a single point on those. This sort of step missed our check against measurements. Against 3 measured activation energies of hydrides' and HCl's sticking on Si(001) and Ge(001), with zero-point terms added and the lowest of our mechanisms for each, r²SCAN+rVV10 was off by 0.33 eV on average (98% of their mean size), and too low in each. On the same structures the error was 0.26 eV (77%) in HSE06-D3(BJ), 0.21 eV (62%) in rev-vdW-DF2, 0.19 eV (57%) in RPBE. An apparent activation energy of sticking is only a rough measure of the saddle's energy from the gas. RPBE has no dispersion term, so can put a state that dispersion binds, as it does a large adsorbed molecule, far too high. The methods' agreement is therefore also counted without it."], "members": [{"member": "that of growth on Si", "r²SCAN+rVV10": 0.27, "HSE06-D3(BJ)": 0.34, "rev-vdW-DF2": 0.34, "RPBE": 0.19}, {"member": "none", "note": "Its own record lists a doubt.", "r²SCAN+rVV10": 0.13, "HSE06-D3(BJ)": 0.18, "rev-vdW-DF2": 0.2, "RPBE": 0.18}], "agreement": {"margin": 0.03, "all methods but RPBE": {"on_each_member's_sign": {"agree": 2, "disagree": 0}, "on_each_pair's_order": {"agree": 1, "disagree": 0}}, "all methods": {"on_each_member's_sign": {"agree": 2, "disagree": 0}, "on_each_pair's_order": {"agree": 0, "disagree": 0, "too_close_to_tell": 1}}, "HSE06-D3(BJ) against r²SCAN+rVV10": {"on_each_member's_sign": {"agree": 2, "disagree": 0}, "on_each_pair's_order": {"agree": 1, "disagree": 0}, "mean_difference": 0.06, "mean_absolute_difference_as_percent_of_the_mean_size": 30.0, "mean_absolute_difference_in_changes_between_members_as_percent_of_their_mean_size": 14.3}, "rev-vdW-DF2 against r²SCAN+rVV10": {"on_each_member's_sign": {"agree": 2, "disagree": 0}, "on_each_pair's_order": {"agree": 1, "disagree": 0}, "mean_difference": 0.07, "mean_absolute_difference_as_percent_of_the_mean_size": 35.0, "mean_absolute_difference_in_changes_between_members_as_percent_of_their_mean_size": 0.0}, "RPBE against r²SCAN+rVV10": {"on_each_member's_sign": {"agree": 2, "disagree": 0}, "on_each_pair's_order": {"agree": 0, "disagree": 0, "too_close_to_tell": 1}, "mean_difference": -0.015, "mean_absolute_difference_as_percent_of_the_mean_size": 32.5, "mean_absolute_difference_in_changes_between_members_as_percent_of_their_mean_size": 92.9}}}, {"quantity": "the largest rise on the whole way from the reactants to the products, any desorption included, in eV", "methods_and_checks": ["Plane-wave PAW DFT on slabs in the DFT code, with no zero-point terms. A learned potential proposed the structures, r²SCAN+rVV10 converged them, and any other method is a single point on those. This sort of step missed our check against measurements. Against 3 measured activation energies of hydrides' and HCl's sticking on Si(001) and Ge(001), with zero-point terms added and the lowest of our mechanisms for each, r²SCAN+rVV10 was off by 0.33 eV on average (98% of their mean size), and too low in each. On the same structures the error was 0.26 eV (77%) in HSE06-D3(BJ), 0.21 eV (62%) in rev-vdW-DF2, 0.19 eV (57%) in RPBE. An apparent activation energy of sticking is only a rough measure of the saddle's energy from the gas. RPBE has no dispersion term, so can put a state that dispersion binds, as it does a large adsorbed molecule, far too high. The methods' agreement is therefore also counted without it."], "members": [{"member": "that of growth on Si", "r²SCAN+rVV10": 0.27, "HSE06-D3(BJ)": 0.34, "rev-vdW-DF2": 0.34, "RPBE": 0.38}, {"member": "none", "note": "Its own record lists a doubt.", "r²SCAN+rVV10": 0.13, "HSE06-D3(BJ)": 0.18, "rev-vdW-DF2": 0.2, "RPBE": 0.3}], "agreement": {"margin": 0.03, "all methods but RPBE": {"on_each_member's_sign": {"agree": 2, "disagree": 0}, "on_each_pair's_order": {"agree": 1, "disagree": 0}}, "all methods": {"on_each_member's_sign": {"agree": 2, "disagree": 0}, "on_each_pair's_order": {"agree": 1, "disagree": 0}}, "HSE06-D3(BJ) against r²SCAN+rVV10": {"on_each_member's_sign": {"agree": 2, "disagree": 0}, "on_each_pair's_order": {"agree": 1, "disagree": 0}, "mean_difference": 0.06, "mean_absolute_difference_as_percent_of_the_mean_size": 30.0, "mean_absolute_difference_in_changes_between_members_as_percent_of_their_mean_size": 14.3}, "rev-vdW-DF2 against r²SCAN+rVV10": {"on_each_member's_sign": {"agree": 2, "disagree": 0}, "on_each_pair's_order": {"agree": 1, "disagree": 0}, "mean_difference": 0.07, "mean_absolute_difference_as_percent_of_the_mean_size": 35.0, "mean_absolute_difference_in_changes_between_members_as_percent_of_their_mean_size": 0.0}, "RPBE against r²SCAN+rVV10": {"on_each_member's_sign": {"agree": 2, "disagree": 0}, "on_each_pair's_order": {"agree": 1, "disagree": 0}, "mean_difference": 0.14, "mean_absolute_difference_as_percent_of_the_mean_size": 70.0, "mean_absolute_difference_in_changes_between_members_as_percent_of_their_mean_size": 42.9}}}, {"quantity": "the saddle's energy from the gas, in eV", "methods_and_checks": ["Plane-wave PAW DFT on slabs in the DFT code, with no zero-point terms. A learned potential proposed the structures, r²SCAN+rVV10 converged them, and any other method is a single point on those. This sort of step missed our check against measurements. Against 3 measured activation energies of hydrides' and HCl's sticking on Si(001) and Ge(001), with zero-point terms added and the lowest of our mechanisms for each, r²SCAN+rVV10 was off by 0.33 eV on average (98% of their mean size), and too low in each. On the same structures the error was 0.26 eV (77%) in HSE06-D3(BJ), 0.21 eV (62%) in rev-vdW-DF2, 0.19 eV (57%) in RPBE. An apparent activation energy of sticking is only a rough measure of the saddle's energy from the gas. RPBE has no dispersion term, so can put a state that dispersion binds, as it does a large adsorbed molecule, far too high. The methods' agreement is therefore also counted without it."], "members": [{"member": "that of growth on Si", "r²SCAN+rVV10": -0.37, "HSE06-D3(BJ)": -0.51, "rev-vdW-DF2": -0.21, "RPBE": 0.38}, {"member": "none", "note": "Its own record lists a doubt.", "r²SCAN+rVV10": -0.39, "HSE06-D3(BJ)": -0.51, "rev-vdW-DF2": -0.24, "RPBE": 0.3}], "agreement": {"margin": 0.03, "all methods but RPBE": {"on_each_member's_sign": {"agree": 2, "disagree": 0}, "on_each_pair's_order": {"agree": 0, "disagree": 0, "too_close_to_tell": 1}}, "all methods": {"on_each_member's_sign": {"agree": 0, "disagree": 2}, "on_each_pair's_order": {"agree": 0, "disagree": 0, "too_close_to_tell": 1}}, "HSE06-D3(BJ) against r²SCAN+rVV10": {"on_each_member's_sign": {"agree": 2, "disagree": 0}, "on_each_pair's_order": {"agree": 0, "disagree": 0, "too_close_to_tell": 1}, "mean_difference": -0.13, "mean_absolute_difference_as_percent_of_the_mean_size": 34.2, "mean_absolute_difference_in_changes_between_members_as_percent_of_their_mean_size": null}, "rev-vdW-DF2 against r²SCAN+rVV10": {"on_each_member's_sign": {"agree": 2, "disagree": 0}, "on_each_pair's_order": {"agree": 0, "disagree": 0, "too_close_to_tell": 1}, "mean_difference": 0.155, "mean_absolute_difference_as_percent_of_the_mean_size": 40.8, "mean_absolute_difference_in_changes_between_members_as_percent_of_their_mean_size": null}, "RPBE against r²SCAN+rVV10": {"on_each_member's_sign": {"agree": 0, "disagree": 2}, "on_each_pair's_order": {"agree": 0, "disagree": 0, "too_close_to_tell": 1}, "mean_difference": 0.72, "mean_absolute_difference_as_percent_of_the_mean_size": 189.5, "mean_absolute_difference_in_changes_between_members_as_percent_of_their_mean_size": null}}}, {"quantity": "the adsorption energy, in eV", "methods_and_checks": ["Plane-wave PAW DFT on slabs in the DFT code, with no zero-point terms. A learned potential proposed the structures, r²SCAN+rVV10 converged them, and any other method is a single point on those. This sort of step missed our check against measurements. Against 3 measured activation energies of hydrides' and HCl's sticking on Si(001) and Ge(001), with zero-point terms added and the lowest of our mechanisms for each, r²SCAN+rVV10 was off by 0.33 eV on average (98% of their mean size), and too low in each. On the same structures the error was 0.26 eV (77%) in HSE06-D3(BJ), 0.21 eV (62%) in rev-vdW-DF2, 0.19 eV (57%) in RPBE. An apparent activation energy of sticking is only a rough measure of the saddle's energy from the gas. RPBE has no dispersion term, so can put a state that dispersion binds, as it does a large adsorbed molecule, far too high. The methods' agreement is therefore also counted without it."], "members": [{"member": "that of growth on Si", "r²SCAN+rVV10": -0.64, "HSE06-D3(BJ)": -0.84, "rev-vdW-DF2": -0.55, "RPBE": 0.19}, {"member": "none", "note": "Its own record lists a doubt.", "r²SCAN+rVV10": -0.51, "HSE06-D3(BJ)": -0.69, "rev-vdW-DF2": -0.43, "RPBE": 0.13}], "agreement": {"margin": 0.03, "all methods but RPBE": {"on_each_member's_sign": {"agree": 2, "disagree": 0}, "on_each_pair's_order": {"agree": 1, "disagree": 0}}, "all methods": {"on_each_member's_sign": {"agree": 0, "disagree": 2}, "on_each_pair's_order": {"agree": 0, "disagree": 1}}, "HSE06-D3(BJ) against r²SCAN+rVV10": {"on_each_member's_sign": {"agree": 2, "disagree": 0}, "on_each_pair's_order": {"agree": 1, "disagree": 0}, "mean_difference": -0.19, "mean_absolute_difference_as_percent_of_the_mean_size": 33.0, "mean_absolute_difference_in_changes_between_members_as_percent_of_their_mean_size": 15.4}, "rev-vdW-DF2 against r²SCAN+rVV10": {"on_each_member's_sign": {"agree": 2, "disagree": 0}, "on_each_pair's_order": {"agree": 1, "disagree": 0}, "mean_difference": 0.085, "mean_absolute_difference_as_percent_of_the_mean_size": 14.8, "mean_absolute_difference_in_changes_between_members_as_percent_of_their_mean_size": 7.7}, "RPBE against r²SCAN+rVV10": {"on_each_member's_sign": {"agree": 0, "disagree": 2}, "on_each_pair's_order": {"agree": 0, "disagree": 1}, "mean_difference": 0.735, "mean_absolute_difference_as_percent_of_the_mean_size": 127.8, "mean_absolute_difference_in_changes_between_members_as_percent_of_their_mean_size": 146.2}}}, {"quantity": "the reaction energy, in eV", "methods_and_checks": ["Plane-wave PAW DFT on slabs in the DFT code, with no zero-point terms. A learned potential proposed the structures, r²SCAN+rVV10 converged them, and any other method is a single point on those. This sort of step missed our check against measurements. Against 3 measured activation energies of hydrides' and HCl's sticking on Si(001) and Ge(001), with zero-point terms added and the lowest of our mechanisms for each, r²SCAN+rVV10 was off by 0.33 eV on average (98% of their mean size), and too low in each. On the same structures the error was 0.26 eV (77%) in HSE06-D3(BJ), 0.21 eV (62%) in rev-vdW-DF2, 0.19 eV (57%) in RPBE. An apparent activation energy of sticking is only a rough measure of the saddle's energy from the gas. RPBE has no dispersion term, so can put a state that dispersion binds, as it does a large adsorbed molecule, far too high. The methods' agreement is therefore also counted without it."], "members": [{"member": "that of growth on Si", "r²SCAN+rVV10": -2.5, "HSE06-D3(BJ)": -2.64, "rev-vdW-DF2": -2.17, "RPBE": -1.48}, {"member": "none", "note": "Its own record lists a doubt.", "r²SCAN+rVV10": -2.55, "HSE06-D3(BJ)": -2.67, "rev-vdW-DF2": -2.26, "RPBE": -1.57}], "agreement": {"margin": 0.03, "all methods but RPBE": {"on_each_member's_sign": {"agree": 2, "disagree": 0}, "on_each_pair's_order": {"agree": 0, "disagree": 0, "too_close_to_tell": 1}}, "all methods": {"on_each_member's_sign": {"agree": 2, "disagree": 0}, "on_each_pair's_order": {"agree": 0, "disagree": 0, "too_close_to_tell": 1}}, "HSE06-D3(BJ) against r²SCAN+rVV10": {"on_each_member's_sign": {"agree": 2, "disagree": 0}, "on_each_pair's_order": {"agree": 0, "disagree": 0, "too_close_to_tell": 1}, "mean_difference": -0.13, "mean_absolute_difference_as_percent_of_the_mean_size": 5.1, "mean_absolute_difference_in_changes_between_members_as_percent_of_their_mean_size": 40.0}, "rev-vdW-DF2 against r²SCAN+rVV10": {"on_each_member's_sign": {"agree": 2, "disagree": 0}, "on_each_pair's_order": {"agree": 1, "disagree": 0}, "mean_difference": 0.31, "mean_absolute_difference_as_percent_of_the_mean_size": 12.3, "mean_absolute_difference_in_changes_between_members_as_percent_of_their_mean_size": 80.0}, "RPBE against r²SCAN+rVV10": {"on_each_member's_sign": {"agree": 2, "disagree": 0}, "on_each_pair's_order": {"agree": 1, "disagree": 0}, "mean_difference": 1.0, "mean_absolute_difference_as_percent_of_the_mean_size": 39.6, "mean_absolute_difference_in_changes_between_members_as_percent_of_their_mean_size": 80.0}}}]}